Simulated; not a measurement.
{"formula": "Cu3VTe3Se", "space_group": "R3m", "property": "Seebeck coefficient against doping and temperature", "of": {"carriers": "electrons"}, "method": {"name": "Boltzmann equation at a constant relaxation time, on r²SCAN's bands with spin–orbit coupling", "program": "The DFT code and BoltzTraP2 26.3.1", "known_error": "In our tests on 18 doped crystals with gaps under 1 eV in r²SCAN, it missed 76 measured coefficients by 24 μV/K in the median, and nine in ten by under 100."}, "notes": ["BoltzTraP2 interpolated the bands from 172 k-points that symmetry leaves distinct, and misses further points near the edges by about 1 meV.", "Each mass is that of one parabolic band with as many electrons and the same conductivity or Seebeck coefficient. Those are of the electrons alone, and count the undoped crystal's own among them.", "The values without an axis are for grains of all orientations side by side.", "While one sign of carrier conducts, the coefficient depends on how the relaxation time changes with energy, and not on its length. The second set of values has scattering in proportion to the density of states, which in doped crystals missed measurements by more, nearly always falling short, and sometimes had the wrong sign.", "Doping only moves the Fermi level in the static crystal's bands, which is crude at 10²¹ per cm³. Phonon drag and polarons are left out, and whether the crystal can be so doped or so heated isn't calculated.", "The remaining notes are on the crystal's structure and ground state.", "r²SCAN puts Cu's and Ag's filled d levels too high, so such a compound's gap is typically 0.6 to 1.1 eV too narrow, and can close."], "caution": "Some of these results are doubtful; see the notes after them.", "values": {"net_doping_per_cm3": [1e+18, 1e+19, 1e+20, 1e+21], "seebeck_coefficient_microvolt_per_K": {"300 K": [-698, -500, -306, -139], "600 K": [-105, -581, -402, -212], "900 K": [256, 67, -417, -256]}, "seebeck_coefficient_with_scattering_by_density_of_states_microvolt_per_K": {"300 K": [-615, -417, -224, -67], "600 K": [529, -121, -327, -153], "900 K": [317, 352, 66, -205]}, "seebeck_coefficient_by_axis_microvolt_per_K": {"a": {"300 K": [-699, -501, -307, -140], "600 K": [-78, -583, -405, -216], "900 K": [251, 67, -420, -260]}, "c": {"300 K": [-697, -499, -305, -137], "600 K": [-170, -579, -396, -205], "900 K": [268, 67, -409, -247]}}, "conductivity_over_relaxation_time_1e18_per_ohm_m_s": {"300 K": [0.012, 0.12, 1.2, 10], "600 K": [0.019, 0.088, 0.85, 7.9], "900 K": [0.33, 0.26, 0.72, 6.6]}, "conductivity_over_relaxation_time_by_axis_1e18_per_ohm_m_s": {"a": {"300 K": [0.012, 0.12, 1.2, 10], "600 K": [0.021, 0.089, 0.87, 8.0], "900 K": [0.35, 0.27, 0.74, 6.8]}, "c": {"300 K": [0.012, 0.12, 1.2, 10], "600 K": [0.017, 0.084, 0.82, 7.5], "900 K": [0.29, 0.23, 0.67, 6.1]}}, "undoped_seebeck_coefficient_microvolt_per_K": {"600 K": 357, "900 K": 270}, "undoped_seebeck_coefficient_with_scattering_by_density_of_states_microvolt_per_K": {"600 K": 482, "900 K": 312}, "undoped_seebeck_coefficient_by_axis_microvolt_per_K": {"a": {"600 K": 368, "900 K": 265}, "c": {"600 K": 330, "900 K": 283}}, "undoped_conductivity_over_relaxation_time_1e18_per_ohm_m_s": {"600 K": 0.027, "900 K": 0.35}, "undoped_conductivity_over_relaxation_time_by_axis_1e18_per_ohm_m_s": {"a": {"600 K": 0.03, "900 K": 0.37}, "c": {"600 K": 0.022, "900 K": 0.3}}, "undoped_carriers_of_each_sign_per_cm3": {"600 K": 4.7e+17, "900 K": 7.3e+18}, "fermi_level_above_the_conduction_band_bottom_eV": {"300 K": [-0.14, -0.08, -0.02, 0.06], "600 K": [-0.35, -0.24, -0.12, 0.01], "900 K": [-0.43, -0.39, -0.23, -0.05]}, "conductivity_mass_in_electron_masses": {"300 K": [2.3, 2.3, 2.4, 2.8], "600 K": [3.3, 3.3, 3.3, 3.6], "900 K": [4.1, 4.1, 4.1, 4.3]}, "seebeck_mass_in_electron_masses": {"300 K": [4.9, 4.9, 5.0, 5.5], "600 K": [5.3, 5.3, 5.3, 5.3], "900 K": [5.2, 5.2, 5.2, 5.1]}, "highest_power_factor_over_relaxation_time_1e10_W_per_m_K2_s": {"300 K": 20, "600 K": 35, "900 K": 43}, "doping_at_that_power_factor_per_cm3": {"300 K": 9e+20, "600 K": 1e+21, "900 K": 1e+21}, "seebeck_coefficient_at_that_power_factor_microvolt_per_K": {"300 K": -146, "600 K": -212, "900 K": -256}, "gap_of_these_bands_eV": 0.61}, "structure": {"cell": {"a": 8.174, "c": 10.265}, "sites": [["Cu", "9b", 0.1638, 0.8362, 0], ["V", "3a", 0, 0, 0.1662], ["Te", "9b", 0.1704, 0.8296, 0.2496], ["Se", "3a", 0, 0, 0.9379]], "relaxed_in": "r²SCAN", "starting_structure": "a calculated one from the Materials Project"}, "ground_state": {"method": "r²SCAN", "program": "dft", "energy_above_hull_meV_per_atom": 2, "magnetic_order": "none"}, "notes_on_the_results": {"notes": ["The undoped crystal's own electrons and holes change the coefficient by 10 μV/K or more up to 10¹⁹ per cm³ at 600 K and up to 10²⁰ at 900 K, and the second set's often at heavier doping and lower temperature too. Those values, of which some even have their sign reversed, hang on the gap, and on giving electrons and holes the same relaxation time. r²SCAN usually makes a gap too narrow. HSE06 gives these bands a gap of 1.03 eV.", "The bands have a gap of 0.61 eV, against a gap of 0.65 eV without spin–orbit coupling.", "Within 0.3 eV of their bottom, the conduction bands have minima at the zone-boundary point k = (0.5, 0, 0.5) (3 valleys), at Γ (one valley, 0.07 eV higher), at the zone-boundary point k = (0, 0.5, 1) (3 valleys, 0.09 eV higher), at a point near k = (0.38, 0.37, 0.02) (6 valleys, in one spin–orbit branch, 0.20 eV higher) and further off at other points. Here k is in the reciprocal axes of the conventional cell. Valleys with a barrier of under 15 meV between them count as one. Where the coupling parts the spins, a valley that is named for a point may lie beside it.", "The undoped values hang on the gap, and the coefficient above all on the assumption that electrons and holes have the same relaxation time. At 300 K the gap is too wide for the sums to give them.", "The highest power factor is sought among the dopings of 10¹⁷ to 10²¹ per cm³ that give the coefficient the carriers' own sign, and leave the Fermi level within 0.5 eV of the gap. At 600 and 900 K it is still rising at one of those limits."]}, "run_times": {"this_property": ["r²SCAN+SOC single point with band energies, 3 runs (8 atoms, 108 k-points): from 16 s (bands at 22 k-points) to 64 s (bands at 159 k-points) on 16 vCPUs (Intel Xeon), summing to 97 s.", "BoltzTraP2, band interpolation and Boltzmann transport (8 atoms, 16 bands, 172 irreducible k-points): 6 s on 4 vCPUs (AMD EPYC).", "BoltzTraP2, band interpolation and search for valleys (8 atoms, 16 bands, 172 irreducible k-points): 3 s on 4 vCPUs (AMD EPYC).", "Together these used 26 vCPU-minutes."]}}